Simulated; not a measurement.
{"formula": "K2NdP5O15", "space_group": "Cc", "property": "band gap", "method": {"name": "HSE06, without phonons or spin–orbit coupling", "program": "our DFT code"}, "notes": ["Real 4f levels can lie within the gap, and absorb light below it.", "Coordinates of k are in the reciprocal axes of the conventional cell.", "The remaining notes are on the crystal's structure and ground state.", "Nd is calculated as trivalent, with its 4f electrons held in the core, so their moment and levels are left out. Its PAW file is pslibrary's, regenerated with an added f projector that was set by agreement with VASP."], "values": {"band_gap_eV": 7.22, "gap_type": "indirect", "valence_top_at": "zone-boundary point k = (0, 1, 0)", "conduction_bottom_at": "Γ", "least_direct_gap_eV": 7.28, "least_direct_gap_at": "Γ"}, "structure": {"cell": {"a": 8.426, "b": 11.569, "c": 13.31, "beta": 90.7}, "sites": [["K", "4a", 0, 0.1167, 0], ["K", "4a", 0.1748, 0.1946, 0.3039], ["Nd", "4a", 0.1808, 0.4062, 0.8073], ["P", "4a", 0.0149, 0.1056, 0.7319], ["P", "4a", 0.1051, 0.391, 0.5283], ["P", "4a", 0.3604, 0.1269, 0.7154], ["P", "4a", 0.3673, 0.0764, 0.4989], ["P", "4a", 0.3738, 0.3035, 0.0487], ["O", "4a", 0.0168, 0.2276, 0.7676], ["O", "4a", 0.0333, 0.2645, 0.5205], ["O", "4a", 0.1801, 0.4154, 0.4295], ["O", "4a", 0.1942, 0.0584, 0.7239], ["O", "4a", 0.2052, 0.401, 0.6212], ["O", "4a", 0.2042, 0.0495, 0.465], ["O", "4a", 0.2585, 0.2329, 0.1048], ["O", "4a", 0.3239, 0.3648, 0.9557], ["O", "4a", 0.3567, 0.2398, 0.769], ["O", "4a", 0.3679, 0.1571, 0.5982], ["O", "4a", 0.4283, 0.484, 0.2902], ["O", "4a", 0.4467, 0.0372, 0.0424], ["O", "4a", 0.4516, 0.4031, 0.1192], ["O", "4a", 0.474, 0.1368, 0.4271], ["O", "4a", 0.4855, 0.0427, 0.745]], "relaxed_in": "r²SCAN", "starting_structure": "a calculated one from the Materials Project"}, "ground_state": {"method": "r²SCAN", "program": "our DFT code", "energy_above_hull_meV_per_atom": 5, "band_gap_eV": 6.06, "magnetic_order_without_4f_moments": "none"}, "notes_on_the_results": {"on_the_method": {"known_error": "In our tests on 19 crystals other than halides to which it gave over 6 eV, HSE06 missed the measured gap, mostly an edge of absorption, by 0.65 eV on average, and was usually too narrow."}}, "run_times": {"this_property": ["Our DFT code, HSE06 single point with band energies (46 atoms, 12 k-points, bands at 3 k-points): 4.2 min on 32 vCPUs (AMD EPYC)."]}}